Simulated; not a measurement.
{"formula": "Zn2Ga3Al4", "space_group": "C2/m", "property": "orbital make-up of the electronic states", "method": {"name": "r²SCAN, with Löwdin's projections of the states", "program": "our DFT code", "known_error": "In our tests on 61 crystals, our DFT code and VASP agreed within 0.05 eV on a centre and 1 point on a share nine times in ten, but another choice of orbitals often changes a share by 10 to 60% of itself, and typically moves a centre by 0.1 eV, or by 0.3 for an early metal's d and 0.7 for a metal's p."}, "notes": ["Our DFT code projects the states on free atoms' orbitals, made orthogonal by Löwdin's method, and our own script averages over energy, so counts and shares are approximate.", "A shell's centre is the mean energy of the middle 80% of its filled states, over all its element's atoms, and its marks are the means around their 10% and 90% points. Its count includes its share of the bonds, so a formally empty shell has one too.", "In our tests against measurement (in arXiv:1505.05245 and arXiv:2007.11150), r²SCAN put the d states of Zn and Cd 1.6 to 3.2 eV too high.", "Energies are from the Fermi level, and states are counted down to −17 eV. A shell may have gaps between its marks, so its centre is a mean and needn't be a level. Weight in a distant band can pull a mark far out, and the centre too.", "Densities of states are of both spins, and are converged to about 5%, except beside narrow peaks and in dips. Those at the Fermi level are averaged over about 0.1 eV, so beside a steep edge they take in its tail.", "The rest of the states lies in shells that aren't named, such as most elements' outer s, or in no orbital, as between the atoms. Most metals' empty p shells aren't projected on, so their neighbours' counts and shares take in part of that weight."], "structure": {"cell": {"a": 12.091, "b": 4.012, "c": 6.296, "beta": 109.32}, "sites": [["Zn", "4i", 0.3302, 0, 1.0003], ["Ga", "2a", 0, 0, 0], ["Ga", "4i", 0.1153, 0, 0.6669], ["Al", "4i", 0.2212, 0, 0.3294], ["Al", "4i", 0.4462, 0, 0.6724]], "relaxed_in": "r²SCAN", "starting_structure": "a calculated one from the Alexandria database"}, "values": {"filled_shells": {"Zn 3d": {"electrons_per_atom": 9.9, "centre_eV": -7.93, "lower_mark_eV": -8.3, "upper_mark_eV": -7.5}, "Ga 4s": {"electrons_per_atom": 1.2, "centre_eV": -5.93, "lower_mark_eV": -10.5, "upper_mark_eV": -1.1}, "Ga 4p": {"electrons_per_atom": 2.3, "centre_eV": -4.45, "lower_mark_eV": -9.1, "upper_mark_eV": -0.9}, "Al 3p": {"electrons_per_atom": 2.1, "centre_eV": -4.75, "lower_mark_eV": -9.6, "upper_mark_eV": -0.9}}, "states_at_the_fermi_level_per_eV_per_atom": 0.34, "mean_states_per_eV_per_atom_in_ranges_from_the_fermi_level": {"−1.5 to 0 eV": 0.32, "−0.3 to 0 eV": 0.36, "0 to 0.3 eV": 0.32, "0 to 1.5 eV": 0.35}, "shares_at_the_fermi_level_percent": {"Al 3p": 31, "Ga 4p": 25, "Ga 4s": 11, "Zn 3d": 1, "the rest": 31}, "states_at_the_fermi_level_per_eV_per_atom_of_its_element": {"Zn 3d": 0.014, "Ga 4s": 0.11, "Ga 4p": 0.26, "Al 3p": 0.24}}, "ground_state": {"method": "r²SCAN", "program": "our DFT code", "energy_above_hull_meV_per_atom": 80, "magnetic_order": "none"}, "notes_on_the_results": {"notes": ["Within 1.5 eV of the Fermi level the density of states, per eV and atom and averaged over about 0.1 eV, is highest (0.39) at +1.10 eV. Within 1.5 eV of the Fermi level it is lowest (0.30) at the lower end of that range."]}, "run_times": {"this_property": ["Our DFT code, r²SCAN single point with density of states (9 atoms, 486 k-points, 3,179-point k-mesh for the density of states): 35 s on 16 vCPUs (AMD EPYC)."]}}